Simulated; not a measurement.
{"film": "borophosphosilicate glass with three B and two P to 14 Si", "gas": "HF", "bond": "P=O", "reaction": "P=O + HF → P(F)–OH, an addition that leaves a single bond", "method": "Plane-wave PAW DFT in VASP 6.6.1, at Γ, in fixed periodic cells with one molecule and no spin. The learned potential PET-MAD, with D3(BJ), proposed paths from each bond's roomiest sides, chose the bonds that DFT repeats, and chose the optimiser's steps. r²SCAN+rVV10 converged every minimum and saddle on its own forces at 400 eV, and relaxed down both sides of each saddle. Vibrations, and the energies that an outcome or a doubt quotes, are also at those settings. The other energies are single points at those structures, at 600 eV and with harder PAW datasets for most non-metals, in r²SCAN+rVV10, r²SCAN, rev-vdW-DF2 and PBE0-D3(BJ), of which the last three may prefer other structures. The top and the products were also tried as a triplet and with opposed spins, in r²SCAN+rVV10.", "cells": "The film is modelled by 5 periodic cells, with no surface, which were chosen from 12 for a low energy and a wide gap. Each was built from chosen groups, with no dangling bond, by Wooten, Winer and Weaire's bond switching on our own rough springs, at a chosen 2.18 g/cm³, so its chemistry is assumed, and a deposited film has more defects. The learned potential PET-MAD-S 1.6 then relaxed each, with or without a brief anneal, and kept whichever of 40 or more local disturbances lowered it, and r²SCAN+rVV10 relaxed it to zero stress. This record uses 5 of them, with their atoms relaxed again in VASP.", "atoms_in_a_cell": {"Si": 28, "B": 6, "P": 4, "O": 75}, "check_against_measurements": "These reactions missed our check against the literature, which is thin, and covers only H₂O and H₂ at Si–O, Ge–O, Si–Si and Si–N. With zero-point energies, r²SCAN+rVV10's lowest energies of reaction were 0.5 to 1.6 eV under four measured enthalpies, in silica, a sodium silicate and amorphous silicon, with one sign right. That mean error of 1.1 eV, or 530% of their size, misses both our first mark of 35% and the looser 0.3 eV that replaced it. Looking afterwards, we found each measured value between our lowest and typical ones, so these quickly made cells' most strained bonds are probably weaker than those that such measurements see. Only two of three measured orders were right, as H₂ came out harder to free from silicon than from its nitride. Two barriers met their mark of 25% on average, which says little: H₂'s release from silicon was 36% too high, and SiO₂'s typical barrier for H₂O matched a value that a model only extrapolates from the growth of cracks.", "known_errors": "In 14 such reactions of small molecules, all four functionals put the top too low against CCSD(T), by 0.16 to 0.23 eV on average (12 to 18%). So their agreement doesn't bound the error, and a rate may be 10³ to 10⁴ times too high at 25 °C, though tunnelling would raise the true one. Their energies of reaction were 0.03 to 0.05 eV off (4 to 8%). At 26 bonds in films, none of them a sulphide or selenide, our second DFT code agreed in r²SCAN+rVV10 to about 0.01 eV (1 to 2%). So did a 2×2×2 mesh, but for In₂O₃ and silicon's Si–Si, where it was 0.05 to 0.08 eV higher (3 to 13%). The search can miss the molecule's lowest pose near a bond, which leaves a barrier too low. The rest is by the learned potential. In a cell twice as wide, tops moved by 0.05 eV on average (3%) and products by 0.08 eV (13%), mostly down. The choice of random bonds leaves a typical value unsure by about 0.2 eV (11% of a top, and 27% of an energy of reaction), and a lowest value depends on these cells' few most strained bonds. In eight cases of silicon's compounds with no metal, a search with twice the effort moved no lowest or median top or energy of reaction by over 0.07 eV (7% of their mean size).", "definitions": "The molecule H–Y splits across one of the film's bonds M–X, to give M–Y and X–H. Here M is P, X is O, and Y is the molecule's F. Energies over the free gas include the strain of making room in a cell of fixed volume, which a surface would spare, and which can outweigh the bonds' own energies in a dense film or for a large molecule. The molecule reacts alone, inside the film. A second molecule, a surface, a charge or a radical can lower the barrier greatly. Other reactions, as where H goes to an atom that isn't bonded to M, weren't searched, and may be easier or end lower. These products too may lie lower once they have moved further apart. The top is the path's highest saddle, and the barrier counts from the lowest minimum found before it, which is usually the intact molecule near the bond or bound to M. Its way through the film to that minimum isn't included, and may be the slower step. The potential also proposed other forms of the molecule and of the products near the path's two ends, and the ways between those and the path weren't followed. The energy of reaction is that of the products' lowest form found. Where the film relaxed lower once the gas was taken away, energies count from that. Rates are for one bond, by harmonic transition-state theory, with no tunnelling or back reaction. Only the molecule, M, X and X's own H vibrate, none more softly than 60 cm⁻¹. A prefactor goes with the barrier as given, and so holds the zero-point term. The rate at 1 bar is the rate once there times the chance that a molecule is there, in equilibrium with an ideal gas, and free energies have each gas at 1 bar. The film needn't last at these temperatures.", "search": "The cells have 20 such bonds. The potential searched 20 at random. At the random ones it found a saddle at 17 and the molecule splitting at another bond first at 3. Those counts aren't DFT's. At each bond with a barrier the potential then tried eight more poses of the intact molecule, and any in which the film had moved far or settled was passed over. DFT relaxed the lowest if it looked likely to add at least 0.08 eV and a tenth to the barrier, beyond any lasting change of the film at the path's start. The additions with which this gas's paths at P–O begin were tried too. The run times include the searches at P–O, for this gas and for like ones, and count these tries among those from other gases' saddles. A bond's products may be those of another path there, with Y on another side of P.", "summary_eV": {"the lowest top over the free gas": {"r²SCAN+rVV10": -0.12, "r²SCAN": 0.06, "rev-vdW-DF2": 0.04, "PBE0-D3(BJ)": 0.08, "note": "M and X stay bonded."}, "the barrier at the bond with the lowest top": {"r²SCAN+rVV10": 0.44, "r²SCAN": 0.45, "rev-vdW-DF2": 0.37, "PBE0-D3(BJ)": 0.46, "note": "M and X stay bonded."}, "the lowest energy of reaction": {"r²SCAN+rVV10": -0.61, "r²SCAN": -0.43, "rev-vdW-DF2": -0.4, "PBE0-D3(BJ)": -0.46, "note": "M and X stay bonded."}, "a typical top over the free gas": {"r²SCAN+rVV10": 0.25, "r²SCAN": 0.4, "rev-vdW-DF2": 0.33, "PBE0-D3(BJ)": 0.43, "note": "It's over 3 bonds. M and X stay bonded at 3 of them."}, "a typical barrier": {"r²SCAN+rVV10": 0.98, "r²SCAN": 0.99, "rev-vdW-DF2": 0.94, "PBE0-D3(BJ)": 1.05, "note": "It's over 3 bonds. M and X stay bonded at 3 of them."}, "a typical energy of reaction": {"r²SCAN+rVV10": -0.25, "r²SCAN": -0.11, "rev-vdW-DF2": -0.15, "PBE0-D3(BJ)": -0.12, "note": "It's over 3 bonds. M and X stay bonded at 3 of them."}}, "methods_agree_on": {"the sign of the lowest energy of reaction": true, "the sign of a typical energy of reaction": true, "the order of the bonds' tops": true, "the order of their energies of reaction": true}, "bonds": [{"cell": 1, "atoms_M_and_X": [36, 111], "chosen_for": "being typical", "outcome": "The path has one saddle. M and X stay bonded in the products.", "over_the_free_gas_and_the_bare_film_eV": {"before the top": {"r²SCAN+rVV10": -0.7, "r²SCAN": -0.56, "rev-vdW-DF2": -0.59, "PBE0-D3(BJ)": -0.6}, "top": {"r²SCAN+rVV10": 0.28, "r²SCAN": 0.43, "rev-vdW-DF2": 0.33, "PBE0-D3(BJ)": 0.46}, "products": {"r²SCAN+rVV10": -0.23, "r²SCAN": -0.07, "rev-vdW-DF2": -0.15, "PBE0-D3(BJ)": -0.08}}, "barrier_eV": {"r²SCAN+rVV10": 0.98, "r²SCAN": 0.99, "rev-vdW-DF2": 0.92, "PBE0-D3(BJ)": 1.06}, "r²SCAN+rVV10": {"zero-point_energies_to_add_eV": {"before the top": 0.08, "top": 0.04, "products": 0.13}, "top's_imaginary_wavenumber_with_the_rest_of_the_film_held_per_cm": 373, "bare_film": {"M's_neighbours_Å": "O 1.45, O 1.57, O 1.57, O 1.58", "X's_neighbours_Å": "P 1.45", "distances_Å": {"M–X": 1.45}, "Bader_charges": {"M": 3.77, "X": -1.46}, "gap_at_Γ_eV": {"r²SCAN+rVV10": 5.78, "PBE0-D3(BJ)": 7.81}}, "before the top": {"distances_Å": {"M–X": 1.47, "M–Y": 3.14, "Y–H": 0.97, "X–H": 1.6}, "Bader_charges": {"M": 3.8, "X": -1.46, "Y": -0.8, "H": 0.75}, "Y's_neighbours_Å": "H 0.97", "gap_at_Γ_eV": {"r²SCAN+rVV10": 5.73, "PBE0-D3(BJ)": 7.76}}, "top": {"distances_Å": {"M–X": 1.54, "M–Y": 2.18, "Y–H": 1.43, "X–H": 1.05}, "Bader_charges": {"M": 3.78, "X": -1.43, "Y": -0.79, "H": 0.69}, "gap_at_Γ_eV": {"r²SCAN+rVV10": 5.71, "PBE0-D3(BJ)": 7.76}}, "products": {"distances_Å": {"M–X": 1.59, "M–Y": 1.69, "Y–H": 2.02, "X–H": 0.97}, "Bader_charges": {"M": 3.81, "X": -1.37, "Y": -0.82, "H": 0.66}, "Y's_neighbours_Å": "P 1.69", "gap_at_Γ_eV": {"r²SCAN+rVV10": 5.74, "PBE0-D3(BJ)": 7.78}}, "atoms_about_M_at_the_top_Å": "P(M) 0.00 0.00 0.00; O 0.51 -0.73 1.26; O(X) -0.37 -0.88 -1.21; O -0.83 1.25 0.38; O 1.33 0.66 -0.53; H(H) -1.26 -1.25 -0.80; F(Y) -1.88 -1.00 0.47; B -2.11 1.75 0.19; O -2.85 1.38 -0.90", "rates": {"25 °C": {"log10_prefactor_per_s": 12.5, "log10_rate_once_there_per_s": -4.0, "log10_rate_at_1_bar_per_s": -4.0, "its_range_over_the_methods": [-5.4, -3.0], "free_energy_of_reaction_eV": 0.32}, "400 °C": {"log10_prefactor_per_s": 12.2, "log10_rate_once_there_per_s": 4.9, "log10_rate_at_1_bar_per_s": 3.1, "its_range_over_the_methods": [1.8, 3.1], "free_energy_of_reaction_eV": 0.91}, "900 °C": {"log10_prefactor_per_s": 12.1, "log10_rate_once_there_per_s": 7.9, "log10_rate_at_1_bar_per_s": 4.2, "its_range_over_the_methods": [3.4, 4.2], "free_energy_of_reaction_eV": 1.67}}}}, {"cell": 2, "atoms_M_and_X": [36, 111], "chosen_for": "a low top", "outcome": "The path has 2 saddles. The barrier counts from another minimum of the molecule's, which lies 0.02 eV under the path's start. With the rest of the film held, the reacting atoms have no unstable vibration at the top, so their softest stands in for it, and any rate is rougher. The products' lowest form is 0.08 eV under the path's own end. M and X stay bonded in the products.", "over_the_free_gas_and_the_bare_film_eV": {"top": {"r²SCAN+rVV10": -0.04, "r²SCAN": 0.14, "rev-vdW-DF2": 0.04, "PBE0-D3(BJ)": 0.17}, "products": {"r²SCAN+rVV10": -0.25, "r²SCAN": -0.08, "rev-vdW-DF2": -0.11, "PBE0-D3(BJ)": -0.07}}, "r²SCAN+rVV10": {"zero-point_energies_to_add_eV": {"before the top": 0.05, "top": 0.11, "products": 0.13}, "each_step's_start,_saddle_and_end_over_the_path's_start,_at_the_search's_settings,_eV": [[0.54, 0.67, 0.53], [0.53, 0.74, 0.65]], "bare_film": {"M's_neighbours_Å": "O 1.45, O 1.56, O 1.56, O 1.58", "X's_neighbours_Å": "P 1.45", "distances_Å": {"M–X": 1.45}, "Bader_charges": {"M": 3.77, "X": -1.47}, "gap_at_Γ_eV": {"r²SCAN+rVV10": 5.71, "PBE0-D3(BJ)": 7.73}}, "before the top": {"distances_Å": {"M–X": 1.47, "M–Y": 3.64, "Y–H": 1.05, "X–H": 1.27}, "Bader_charges": {"M": 3.82, "X": -1.48, "Y": -0.8, "H": 0.75}, "Y's_neighbours_Å": "H 1.05", "gap_at_Γ_eV": {"r²SCAN+rVV10": 5.71, "PBE0-D3(BJ)": 7.73}}, "top": {"distances_Å": {"M–X": 1.55, "M–Y": 1.99, "Y–H": 2.07, "X–H": 0.98}, "Bader_charges": {"M": 3.77, "X": -1.4, "Y": -0.82, "H": 0.68}, "gap_at_Γ_eV": {"r²SCAN+rVV10": 5.71, "PBE0-D3(BJ)": 7.73}}, "products": {"distances_Å": {"M–X": 1.58, "M–Y": 1.68, "Y–H": 3.13, "X–H": 0.97}, "Bader_charges": {"M": 3.8, "X": -1.38, "Y": -0.83, "H": 0.66}, "Y's_neighbours_Å": "P 1.68", "gap_at_Γ_eV": {"r²SCAN+rVV10": 5.72, "PBE0-D3(BJ)": 7.74}}, "atoms_about_M_at_the_top_Å": "P(M) 0.00 0.00 0.00; O -1.52 0.23 0.16; O(X) 0.70 0.36 -1.34; O 0.64 -1.14 0.86; O 0.44 1.28 0.82; F(Y) -0.63 -1.59 -1.01; H(H) 0.80 -0.42 -1.93; Si 0.34 -2.79 0.57; Si -0.19 2.14 2.06; Si -2.97 -0.38 -0.33; O -1.18 -3.21 0.89; O 3.42 0.84 -0.47; O 0.96 -3.48 -0.75; O -3.08 -0.88 -1.85; O 1.16 -1.97 -2.97; Si 0.77 -3.44 -2.35; B 0.97 -1.50 -4.24; O -0.73 -3.82 -2.87; O 1.76 -0.50 -4.66", "rates": {"25 °C": {"log10_prefactor_per_s": 11.6, "its_range_over_the_methods": [-1.3, 1.1], "free_energy_of_reaction_eV": 0.31}, "400 °C": {"log10_prefactor_per_s": 12.2, "log10_rate_at_1_bar_per_s": 4.5, "its_range_over_the_methods": [3.0, 4.5], "free_energy_of_reaction_eV": 0.91}, "900 °C": {"log10_prefactor_per_s": 12.4, "log10_rate_at_1_bar_per_s": 4.8, "its_range_over_the_methods": [3.9, 4.8], "free_energy_of_reaction_eV": 1.68}}}, "doubts": ["Some of these results are doubtful; see the notes after them."], "notes_on_the_results": {"doubts": ["The path's stretches weren't all joined by saddles' own descents, so it may have a further hump."]}}, {"cell": 3, "atoms_M_and_X": [36, 111], "chosen_for": "a low top and low products", "outcome": "The path has 2 saddles. With the rest of the film held, the reacting atoms have no unstable vibration at the top, so their softest stands in for it, and any rate is rougher. M and X stay bonded in the products.", "over_the_free_gas_and_the_bare_film_eV": {"before the top": {"r²SCAN+rVV10": -0.56, "r²SCAN": -0.39, "rev-vdW-DF2": -0.33, "PBE0-D3(BJ)": -0.38}, "top": {"r²SCAN+rVV10": -0.12, "r²SCAN": 0.06, "rev-vdW-DF2": 0.04, "PBE0-D3(BJ)": 0.08}, "products": {"r²SCAN+rVV10": -0.61, "r²SCAN": -0.43, "rev-vdW-DF2": -0.4, "PBE0-D3(BJ)": -0.46}}, "barrier_eV": {"r²SCAN+rVV10": 0.44, "r²SCAN": 0.45, "rev-vdW-DF2": 0.37, "PBE0-D3(BJ)": 0.46}, "r²SCAN+rVV10": {"zero-point_energies_to_add_eV": {"before the top": 0.07, "top": 0.02, "products": 0.12}, "each_step's_start,_saddle_and_end_over_the_path's_start,_at_the_search's_settings,_eV": [[0.0, 0.42, -0.14], [-0.14, 0.1, -0.06]], "bare_film": {"M's_neighbours_Å": "O 1.46, O 1.56, O 1.57, O 1.58", "X's_neighbours_Å": "P 1.46", "distances_Å": {"M–X": 1.46}, "Bader_charges": {"M": 3.74, "X": -1.46}, "gap_at_Γ_eV": {"r²SCAN+rVV10": 5.61, "PBE0-D3(BJ)": 7.63}}, "before the top": {"distances_Å": {"M–X": 1.46, "M–Y": 2.87, "Y–H": 0.99, "X–H": 2.28}, "Bader_charges": {"M": 3.75, "X": -1.47, "Y": -0.82, "H": 0.76}, "Y's_neighbours_Å": "H 0.99", "gap_at_Γ_eV": {"r²SCAN+rVV10": 5.7, "PBE0-D3(BJ)": 7.75}}, "top": {"distances_Å": {"M–X": 1.5, "M–Y": 2.75, "Y–H": 1.14, "X–H": 1.25}, "Bader_charges": {"M": 3.77, "X": -1.46, "Y": -0.81, "H": 0.7}, "other_bonds_changed": {"made": {"Si–F(Y)": 1}}, "gap_at_Γ_eV": {"r²SCAN+rVV10": 5.83, "PBE0-D3(BJ)": 7.86}}, "products": {"distances_Å": {"M–X": 1.57, "M–Y": 1.74, "Y–H": 2.11, "X–H": 1.01}, "Bader_charges": {"M": 3.78, "X": -1.45, "Y": -0.83, "H": 0.71}, "Y's_neighbours_Å": "P 1.74", "gap_at_Γ_eV": {"r²SCAN+rVV10": 5.87, "PBE0-D3(BJ)": 7.92}}, "atoms_about_M_at_the_top_Å": "P(M) 0.00 0.00 0.00; O(X) 1.12 -1.00 -0.04; O 0.48 1.34 0.58; O -1.16 -0.53 0.88; O -0.53 0.34 -1.44; H(H) 0.54 -2.10 -0.10; B 1.76 1.32 1.23; F(Y) -0.42 -2.71 -0.07; Si -0.36 -0.63 -2.78; Si -1.24 -2.03 1.67; O 1.15 -1.12 -2.98; O -1.31 -1.88 -2.55; O 2.84 0.16 -1.91; O 0.13 -2.65 2.26; O -2.41 -2.99 1.15; O 2.04 -3.58 -0.29", "rates": {"25 °C": {"log10_prefactor_per_s": 13.3, "log10_rate_once_there_per_s": 5.8, "log10_rate_at_1_bar_per_s": 5.8, "its_range_over_the_methods": [3.8, 5.8], "free_energy_of_reaction_eV": -0.06}, "400 °C": {"log10_prefactor_per_s": 12.7, "log10_rate_once_there_per_s": 9.4, "log10_rate_at_1_bar_per_s": 5.7, "its_range_over_the_methods": [4.3, 5.7], "free_energy_of_reaction_eV": 0.55}, "900 °C": {"log10_prefactor_per_s": 12.5, "log10_rate_once_there_per_s": 10.6, "log10_rate_at_1_bar_per_s": 5.4, "its_range_over_the_methods": [4.6, 5.4], "free_energy_of_reaction_eV": 1.35}}}}, {"cell": 4, "atoms_M_and_X": [37, 112], "chosen_for": "being typical", "outcome": "The path has one saddle. M and X stay bonded in the products.", "over_the_free_gas_and_the_bare_film_eV": {"before the top": {"r²SCAN+rVV10": -0.7, "r²SCAN": -0.56, "rev-vdW-DF2": -0.56, "PBE0-D3(BJ)": -0.6}, "top": {"r²SCAN+rVV10": 0.18, "r²SCAN": 0.32, "rev-vdW-DF2": 0.25, "PBE0-D3(BJ)": 0.36}, "products": {"r²SCAN+rVV10": -0.31, "r²SCAN": -0.18, "rev-vdW-DF2": -0.23, "PBE0-D3(BJ)": -0.2}}, "barrier_eV": {"r²SCAN+rVV10": 0.88, "r²SCAN": 0.89, "rev-vdW-DF2": 0.8, "PBE0-D3(BJ)": 0.95}, "r²SCAN+rVV10": {"zero-point_energies_to_add_eV": {"before the top": 0.08, "top": 0.05, "products": 0.13}, "top's_imaginary_wavenumber_with_the_rest_of_the_film_held_per_cm": 336, "bare_film": {"M's_neighbours_Å": "O 1.45, O 1.56, O 1.57, O 1.58", "X's_neighbours_Å": "P 1.45", "distances_Å": {"M–X": 1.45}, "Bader_charges": {"M": 3.76, "X": -1.46}, "gap_at_Γ_eV": {"r²SCAN+rVV10": 5.76, "PBE0-D3(BJ)": 7.77}}, "before the top": {"distances_Å": {"M–X": 1.47, "M–Y": 3.18, "Y–H": 0.98, "X–H": 1.5}, "Bader_charges": {"M": 3.79, "X": -1.46, "Y": -0.81, "H": 0.75}, "Y's_neighbours_Å": "H 0.98", "gap_at_Γ_eV": {"r²SCAN+rVV10": 5.93, "PBE0-D3(BJ)": 7.94}}, "top": {"distances_Å": {"M–X": 1.54, "M–Y": 2.21, "Y–H": 1.46, "X–H": 1.04}, "Bader_charges": {"M": 3.78, "X": -1.43, "Y": -0.79, "H": 0.69}, "gap_at_Γ_eV": {"r²SCAN+rVV10": 5.82, "PBE0-D3(BJ)": 7.92}}, "products": {"distances_Å": {"M–X": 1.58, "M–Y": 1.69, "Y–H": 2.04, "X–H": 0.97}, "Bader_charges": {"M": 3.82, "X": -1.38, "Y": -0.82, "H": 0.66}, "Y's_neighbours_Å": "P 1.69", "gap_at_Γ_eV": {"r²SCAN+rVV10": 5.89, "PBE0-D3(BJ)": 7.89}}, "atoms_about_M_at_the_top_Å": "P(M) 0.00 0.00 0.00; O 0.08 0.93 1.22; O(X) 0.76 -1.33 0.06; O -0.06 0.81 -1.31; O -1.50 -0.50 0.07; H(H) 1.72 -0.93 0.00; F(Y) 2.15 0.46 -0.16; Si -2.85 -0.26 -0.81; Si 0.53 0.75 -2.83; Si 1.01 2.00 2.07; O 2.41 1.41 2.60", "rates": {"25 °C": {"log10_prefactor_per_s": 12.6, "log10_rate_once_there_per_s": -2.2, "log10_rate_at_1_bar_per_s": -2.2, "its_range_over_the_methods": [-3.5, -1.0], "free_energy_of_reaction_eV": 0.24}, "400 °C": {"log10_prefactor_per_s": 12.4, "log10_rate_once_there_per_s": 5.8, "log10_rate_at_1_bar_per_s": 3.8, "its_range_over_the_methods": [2.5, 3.8], "free_energy_of_reaction_eV": 0.82}, "900 °C": {"log10_prefactor_per_s": 12.4, "log10_rate_once_there_per_s": 8.6, "log10_rate_at_1_bar_per_s": 4.6, "its_range_over_the_methods": [3.8, 4.6], "free_energy_of_reaction_eV": 1.57}}}}, {"cell": 5, "atoms_M_and_X": [38, 113], "chosen_for": "being typical", "outcome": "The path has 2 saddles. The barrier counts from another minimum of the molecule's, which lies 0.55 eV under the path's start. M and X stay bonded in the products.", "over_the_free_gas_and_the_bare_film_eV": {"before the top": {"r²SCAN+rVV10": -0.81, "r²SCAN": -0.66, "rev-vdW-DF2": -0.67, "PBE0-D3(BJ)": -0.68}, "top": {"r²SCAN+rVV10": 0.28, "r²SCAN": 0.43, "rev-vdW-DF2": 0.42, "PBE0-D3(BJ)": 0.46}, "products": {"r²SCAN+rVV10": -0.22, "r²SCAN": -0.06, "rev-vdW-DF2": -0.06, "PBE0-D3(BJ)": -0.07}}, "barrier_eV": {"r²SCAN+rVV10": 1.08, "r²SCAN": 1.1, "rev-vdW-DF2": 1.09, "PBE0-D3(BJ)": 1.14}, "r²SCAN+rVV10": {"zero-point_energies_to_add_eV": {"before the top": 0.07, "top": 0.02, "products": 0.13}, "top's_imaginary_wavenumber_with_the_rest_of_the_film_held_per_cm": 123, "each_step's_start,_saddle_and_end_over_the_path's_start,_at_the_search's_settings,_eV": [[0.0, 0.51, 0.13], [0.13, 0.34, 0.06]], "bare_film": {"M's_neighbours_Å": "O 1.45, O 1.54, O 1.57, O 1.60", "X's_neighbours_Å": "P 1.45", "distances_Å": {"M–X": 1.45}, "Bader_charges": {"M": 3.76, "X": -1.46}, "gap_at_Γ_eV": {"r²SCAN+rVV10": 5.77, "PBE0-D3(BJ)": 7.78}}, "before the top": {"distances_Å": {"M–X": 1.45, "M–Y": 4.51, "Y–H": 0.98, "X–H": 4.48}, "Bader_charges": {"M": 3.75, "X": -1.46, "Y": -0.81, "H": 0.76}, "Y's_neighbours_Å": "H 0.98", "gap_at_Γ_eV": {"r²SCAN+rVV10": 5.79, "PBE0-D3(BJ)": 7.81}}, "top": {"distances_Å": {"M–X": 1.5, "M–Y": 2.6, "Y–H": 1.19, "X–H": 1.18}, "Bader_charges": {"M": 3.79, "X": -1.44, "Y": -0.8, "H": 0.69}, "other_bonds_changed": {"made": {"Si–F(Y)": 1}}, "gap_at_Γ_eV": {"r²SCAN+rVV10": 5.82, "PBE0-D3(BJ)": 7.84}}, "products": {"distances_Å": {"M–X": 1.58, "M–Y": 1.68, "Y–H": 2.06, "X–H": 0.97}, "Bader_charges": {"M": 3.81, "X": -1.38, "Y": -0.82, "H": 0.66}, "Y's_neighbours_Å": "P 1.68", "gap_at_Γ_eV": {"r²SCAN+rVV10": 5.74, "PBE0-D3(BJ)": 7.76}}, "atoms_about_M_at_the_top_Å": "P(M) 0.00 0.00 0.00; O(X) 0.63 -1.20 0.65; O -1.33 0.42 0.59; O -0.28 -0.21 -1.49; O 1.00 1.23 0.07; H(H) 0.37 -0.89 1.76; F(Y) -0.15 -0.21 2.59; Si 0.50 0.52 -2.74; P 2.56 1.33 0.54; Si -1.96 0.82 2.10; O -1.32 2.24 2.60; O -0.76 -3.38 1.93; O -2.49 -0.13 3.32; O 1.18 -2.71 3.54; Si -1.74 -0.81 4.58; O -0.44 0.07 4.96; O -1.33 -2.34 4.25", "rates": {"25 °C": {"log10_prefactor_per_s": 13.2, "log10_rate_once_there_per_s": -5.1, "log10_rate_at_1_bar_per_s": -5.1, "its_range_over_the_methods": [-6.1, -5.1], "free_energy_of_reaction_eV": 0.33}, "400 °C": {"log10_prefactor_per_s": 12.6, "log10_rate_once_there_per_s": 4.5, "log10_rate_at_1_bar_per_s": 3.0, "its_range_over_the_methods": [1.7, 3.0], "free_energy_of_reaction_eV": 0.92}, "900 °C": {"log10_prefactor_per_s": 12.4, "log10_rate_once_there_per_s": 7.8, "log10_rate_at_1_bar_per_s": 4.0, "its_range_over_the_methods": [3.2, 4.0], "free_energy_of_reaction_eV": 1.68}}}}], "run_times": ["r²SCAN+rVV10 relaxation of the film alone, in VASP, 5 runs (113 atoms): 315 to 996 s each on 16 vCPUs (AMD EPYC, Intel Xeon).", "a search for the reaction's paths with the learned potential PET-MAD and D3(BJ), 20 runs (115 to 116 atoms): 1,141 to 12,263 s each on 8 vCPUs (AMD EPYC, Intel Xeon).", "a search from other gases' saddles with the learned potential PET-MAD and D3(BJ), 10 runs (115 atoms): 441 to 2,768 s each on 8 vCPUs (AMD EPYC, Intel Xeon).", "a search for the ways between a path's saddles with the learned potential PET-MAD and D3(BJ), 2 runs (115 atoms): 79 to 103 s each on 8 vCPUs (AMD EPYC).", "r²SCAN+rVV10 search for the saddle and its two sides, in VASP, with the learned potential PET-MAD choosing the steps, 5 runs (115 atoms): 1,533 to 5,896 s each on 16 vCPUs (AMD EPYC, Intel Xeon).", "r²SCAN+rVV10 relaxation of the products, in VASP, with the learned potential PET-MAD choosing the steps, 5 runs (115 atoms): 190 to 691 s each on 16 vCPUs (AMD EPYC, Intel Xeon).", "r²SCAN+rVV10 relaxation of the film once the gas is taken out, in VASP, with the learned potential PET-MAD choosing the steps, 5 runs (113 atoms): 224 to 421 s each on 16 vCPUs (AMD EPYC, Intel Xeon).", "a search for the molecule's other poses with the learned potential PET-MAD and D3(BJ), 5 runs (115 atoms): 67 to 121 s each on 4 vCPUs (AMD EPYC, Intel Xeon).", "single points in r²SCAN+rVV10, then rev-vdW-DF2, then r²SCAN, then PBE0-D3(BJ), in VASP, 21 runs (2 to 115 atoms): 238 to 2,079 s each on 16 vCPUs (AMD EPYC, Intel Xeon).", "r²SCAN+rVV10 vibrations of the reacting atoms, by finite differences, in VASP, 20 runs (113 to 115 atoms): 642 to 2,128 s each on 16 vCPUs (AMD EPYC, Intel Xeon).", "r²SCAN+rVV10 single points with no spin, opposed spins and as a triplet, in VASP, 10 runs (115 atoms): 1,008 to 2,091 s each on 16 vCPUs (AMD EPYC, Intel Xeon).", "r²SCAN+rVV10 relaxation of the intact molecule, in VASP, with the learned potential PET-MAD choosing the steps (115 atoms): 364 s on 16 vCPUs (AMD EPYC).", "r²SCAN+rVV10 relaxation and vibrations of the free gas, in VASP (2 atoms): 341 s on 16 vCPUs (Intel Xeon)."]}